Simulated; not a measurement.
{"series": "Selective deposition: a molecule's loss from a layer of EtOH [ethanol] on each surface, by H₂O [water]", "what_changes": "the surface", "about": "These values are gathered from the members' own records, and the series may have further members that aren't given here. A pair of members is compared in the methods that have both. The methods disagree on it if two put it in opposite orders, each by more than any stated margin, and it's otherwise too close to tell if one is within that margin. Signs are counted likewise. A percentage is null where the mean size is within the margin. Agreement between methods doesn't show that they're right.", "quantities": [{"quantity": "the energy of the fastest reaction's top, from the reactants, in eV", "methods_and_checks": ["Each member is the first loss from one small, full layer, of a molecule from its better-held half (or of the nearest pairs, for a disulfide). A molecule's going back as it came is left out of the losses by heat. Which sorts were searched depends on what lies near those molecules, such as a proton of the face's, so a difference between members may be their packings' doing. A lower path, or another reaction altogether, may exist. Plane-wave PAW DFT on slabs in the DFT code. Learned potentials proposed the structures, r²SCAN+rVV10 converged them, and any other method is a single point on those. Energies have no zero-point terms. The fastest of the searched reactions is taken for each member, by transition-state theory at 250 °C and 10 Pa, so its sort can change along the series. No rate can exceed the gas's collisions with a site. A star marks what is bound to the surface, and an amorphous face is one small patch, whose sites may not be typical. A product can fall back until its by-product leaves, or until a further step uses it up, which is assumed to take a second. An H atom that splits off an arriving molecule on a metal is assumed not to return. This method's transition states missed our check against measurements: r²SCAN+rVV10 put 18 of 19, mostly of small molecules on silicon and metals, lower against the gas than experiments do, and was off by 0.38 eV on average (76% of their mean size, or 3.7 decades in a rate at 250 °C), and rev-vdW-DF2 by 0.30 eV (59%). A second check judged r²SCAN+rVV10's mean errors by pass marks that we fixed beforehand. Its measurements are mostly of small molecules, and its desorptions mostly of weakly bound ones, near 200 K. The 55 free-energy barriers to desorption from metals were 22% off, mostly too high, which passes, but is no better than guessing one value for all (rev-vdW-DF2 was 30% off, mostly too low, and misses). Without Au and Ag r²SCAN+rVV10's error is 32%, which would miss. The 31 on bare oxides and graphite were 18% off, which passes (rev-vdW-DF2 was 29% off, and misses). The 20 prefactors of desorption were 1.5 decades off, mostly too high, which only just passes, but is no better than guessing one value for all. The 16 free-energy barriers to a first reaction on metals were 26% off, mostly too low, which misses (rev-vdW-DF2 was 26% off, mostly too low, and misses). The 14 free-energy barriers to a layer's decomposition on metals were 51% off, mostly too high, which misses, and is no better than guessing one value for all (rev-vdW-DF2 was 50% off, and misses). The worst was four times too high, in a perfect layer that left its fragments no free site, and 3 more layers gave no value. The 10 chances that a precursor reacts at a collision were 4.2 decades off, too high in 8, which misses, and is no better than guessing one value for all (rev-vdW-DF2 was 4.0 decades off, too high in 8, and misses). About half of those references are our estimates from the dose that saturates a face, whereas the calculation is for its best site. The 12 chances that H₂ or CH₄ reacts at a collision with a metal were 1.6 decades off, too high in 12, which passes (rev-vdW-DF2 was 1.0 decades off, too high in 10, and passes). The 43 full layers' densities were 27% off, which misses. On metals the outcome was right for 42 of 43 molecules that react on heating, and 18 of 27 that leave whole, which misses. Another 5 of its slowest cases hadn't ended. No rate was checked for a precursor of Mo, Ru or Hf, on a native oxide, or for any precursor on a layer. These are calculated steps on ideal slabs, and no forecast of whether or where a film grows, even where the methods agree. A rule that we built on such steps called 22 of 50 published cases of selective deposition rightly (44%), where always saying “no selectivity” gets 25."], "members": [{"member": "Cu₂O(100) with 5.6 bridging OH per nm² (a model of copper's native oxide)", "note": "C₂H₅O* + H₂O → EtOH + OH*.", "rev-vdW-DF2": 0.73, "optB88-vdW": 0.7, "HSE06-D3(BJ)": 0.7}, {"member": "a disordered RuO₂ layer on Ru(0001), with 3.8 OH per nm² (a model of ruthenium's native oxide)", "note": "C₂H₅O* + H₂O → EtOH + OH*. A stretch of its way has no located saddle, and a higher one may lie there.", "r²SCAN+rVV10": 0.18, "rev-vdW-DF2": 0.24, "optB88-vdW": 0.15}, {"member": "amorphous Al₂O₃ with 7.2 OH per nm²", "note": "C₂H₅O* + H₂O → EtOH + OH*. In r²SCAN+rVV10 its products lie 0.22 eV above that top, which can matter more to its rate. The layer is crowded, in that its weakest molecule gains 0.3 eV less than a lone one in r²SCAN+rVV10. Any one molecule's loss can relieve that, so a fast loss may only thin the layer.", "r²SCAN+rVV10": -0.05, "rev-vdW-DF2": 0.06, "optB88-vdW": 0.03, "HSE06-D3(BJ)": 0.11, "ωB97M-V": 0.07}, {"member": "amorphous HfO₂ with 6.7 OH per nm²", "note": "C₂H₅O* + H₂O → EtOH + OH*. In r²SCAN+rVV10 its products lie 0.55 eV above that top, which can matter more to its rate. ", "r²SCAN+rVV10": -0.39, "rev-vdW-DF2": -0.26, "optB88-vdW": -0.33, "HSE06-D3(BJ)": -0.23, "ωB97M-V": -0.32}, {"member": "amorphous MoO₃ with 4.1 OH per nm² (a model of molybdenum's native oxide)", "note": "C₂H₅O* + H₂O → EtOH + OH*. D3's coefficients for Mo switch near these structures, by a step of about 0.17 eV for each such atom, so HSE06-D3(BJ)'s values are less sure. The layer is crowded, in that its weakest molecule gains 0.3 eV less than a lone one in r²SCAN+rVV10. Any one molecule's loss can relieve that, so a fast loss may only thin the layer.", "r²SCAN+rVV10": 0.25, "rev-vdW-DF2": 0.33, "HSE06-D3(BJ)": 0.27, "ωB97M-V": 0.43}, {"member": "amorphous SiO₂ with 4.1 OH per nm²", "note": "C₂H₅O* + H₂O → EtOH + OH*. Another proposed path, which might be lower, came to nothing in DFT.", "r²SCAN+rVV10": 0.95, "rev-vdW-DF2": 0.96, "optB88-vdW": 0.94, "HSE06-D3(BJ)": 1.08, "ωB97M-V": 1.06}, {"member": "amorphous Ta₂O₅ with 4.7 OH per nm²", "note": "C₂H₅O* + H₂O → EtOH + OH*. In r²SCAN+rVV10 its products lie 0.36 eV above that top, which can matter more to its rate. The layer is crowded, in that its weakest molecule gains 0.4 eV less than a lone one in r²SCAN+rVV10. Any one molecule's loss can relieve that, so a fast loss may only thin the layer. ", "r²SCAN+rVV10": -0.03, "rev-vdW-DF2": 0.04, "optB88-vdW": -0.01, "HSE06-D3(BJ)": 0.12, "ωB97M-V": 0.07}, {"member": "amorphous TiO₂ with 4.1 OH per nm²", "note": "C₂H₅O* + H₂O → EtOH + OH*. In r²SCAN+rVV10 its products lie 0.41 eV above that top, which can matter more to its rate. The layer is crowded, in that its weakest molecule gains 0.5 eV less than a lone one in r²SCAN+rVV10. Any one molecule's loss can relieve that, so a fast loss may only thin the layer. ", "r²SCAN+rVV10": -0.07, "rev-vdW-DF2": 0.07, "optB88-vdW": 0.05, "HSE06-D3(BJ)": 0.04, "ωB97M-V": 0.05}, {"member": "amorphous WO₃ with 4.1 OH per nm² (a model of tungsten's native oxide)", "note": "C₂H₅O* + H₂O → EtOH + OH*. Another proposed path, which might be lower, came to nothing in DFT. D3's coefficients for W switch near these structures, by a step of about 0.13 eV for each such atom, so HSE06-D3(BJ)'s values are less sure. The layer is crowded, in that its weakest molecule gains 0.4 eV less than a lone one in r²SCAN+rVV10. Any one molecule's loss can relieve that, so a fast loss may only thin the layer.", "r²SCAN+rVV10": 0.88, "rev-vdW-DF2": 0.92, "optB88-vdW": 0.9, "HSE06-D3(BJ)": 1.27, "ωB97M-V": 1.06}, {"member": "bare C54-TiSi₂(001)", "note": "C₂H₅O* + H₂O → EtOH + OH*. Bonds changed as its surface was relaxed, so that may differ from its description. Its saddle is very loose, or another motion's. Bonds other than its own changed too, and the energies include that. In r²SCAN+rVV10 its products lie 0.77 eV above that top, which can matter more to its rate. The layer is crowded, in that its weakest molecule gains 1.0 eV less than a lone one in r²SCAN+rVV10. Any one molecule's loss can relieve that, so a fast loss may only thin the layer.", "r²SCAN+rVV10": -0.3, "rev-vdW-DF2": -0.21, "optB88-vdW": -0.25}, {"member": "bare Co(0001)", "note": "C₂H₅O* + H₂O → EtOH + OH*. In r²SCAN+rVV10 its products lie 0.23 eV above that top, which can matter more to its rate. Its cell is the wider one. The face has rearranged under the bound molecule, in that 1 of its Co–O bonds parted. The binding includes that, and no barrier to it was searched for. The layer is crowded, in that its weakest molecule gains 0.6 eV less than a lone one in r²SCAN+rVV10. Any one molecule's loss can relieve that, so a fast loss may only thin the layer. ", "r²SCAN+rVV10": 0.21, "rev-vdW-DF2": 0.25, "optB88-vdW": 0.21}, {"member": "bare Cu(111)", "note": "C₂H₅O* + H₂O → EtOH + OH*. In r²SCAN+rVV10 its products lie 0.64 eV above that top, which can matter more to its rate. Its cell is the wider one. The face has rearranged under the bound molecule, in that 2 of its Cu–O bonds parted. The binding includes that, and no barrier to it was searched for.", "r²SCAN+rVV10": -0.16, "rev-vdW-DF2": -0.13, "optB88-vdW": -0.18}, {"member": "bare Mo(110)", "note": "C₂H₅O* + H₂O → EtOH + OH*. In r²SCAN+rVV10 its products lie 0.83 eV above that top, which can matter more to its rate. Its cell is the wider one. The face has rearranged under the bound molecule, in that 1 of its Mo–O bonds parted. The binding includes that, and no barrier to it was searched for. The layer is crowded, in that its weakest molecule gains 1.0 eV less than a lone one in r²SCAN+rVV10. Any one molecule's loss can relieve that, so a fast loss may only thin the layer. ", "rev-vdW-DF2": -0.46, "optB88-vdW": -0.46}, {"member": "bare Pt(111)", "note": "C₂H₅O* + H₂O → EtOH + OH*. Another proposed path, which might be lower, came to nothing in DFT. Its cell is the wider one. The layer is crowded, in that its weakest molecule gains up to 0.3 eV less than a lone one in r²SCAN+rVV10. Any one molecule's loss can relieve that, so a fast loss may only thin the layer.", "r²SCAN+rVV10": 0.82, "rev-vdW-DF2": 0.98}, {"member": "bare Ru(0001)", "note": "C₂H₅O* + H₂O → EtOH + OH*. In r²SCAN+rVV10 its products lie 0.91 eV above that top, which can matter more to its rate. Its cell is the wider one. The face has rearranged under the bound molecule, in that 2 of its Ru–O bonds parted. The binding includes that, and no barrier to it was searched for. The layer is crowded, in that its weakest molecule gains 0.6 eV less than a lone one in r²SCAN+rVV10. Any one molecule's loss can relieve that, so a fast loss may only thin the layer. ", "r²SCAN+rVV10": -0.49, "rev-vdW-DF2": -0.27, "optB88-vdW": -0.29}, {"member": "bare TiN(100)", "note": "C₂H₅O* + H₂O → EtOH + OH*. In r²SCAN+rVV10 its products lie 1.39 eV above that top, which can matter more to its rate. Its cell is the wider one. ", "r²SCAN+rVV10": -0.88, "rev-vdW-DF2": -0.73, "optB88-vdW": -0.73}, {"member": "bare W(110)", "note": "C₂H₅O* + H₂O → EtOH + OH*. Its cell is the wider one. The face has rearranged under the bound molecule, in that 1 of its W–O bonds parted. The binding includes that, and no barrier to it was searched for. The layer is crowded, in that its weakest molecule gains 1.1 eV less than a lone one in r²SCAN+rVV10. Any one molecule's loss can relieve that, so a fast loss may only thin the layer. ", "rev-vdW-DF2": -0.34, "optB88-vdW": -0.36}, {"member": "bare cubic TaN(100), distorted", "note": "C₂H₅O* + H₂O → EtOH + OH*. Its top is no saddle, but a structure on the way that stands in for one, so it's rough. An estimate of a top's vibrations is raised by 0.13 eV at 500 K, which is the median excess of the calculated ones in like losses. In r²SCAN+rVV10 its products lie 0.48 eV above that top, which can matter more to its rate. The layer is crowded, in that its weakest molecule gains 0.7 eV less than a lone one in r²SCAN+rVV10. Any one molecule's loss can relieve that, so a fast loss may only thin the layer. Our TaN(100) has only three planes, which may be too few. ", "r²SCAN+rVV10": -0.66, "rev-vdW-DF2": -0.44, "optB88-vdW": -0.46}, {"member": "hydroxylated monoclinic ZrO₂(-111), with 4.5 bridging OH per nm²", "note": "C₂H₅O* + H₂O → EtOH + OH*. Another proposed path, which might be lower, came to nothing in DFT. Bonds other than its own changed too, and the energies include that. In r²SCAN+rVV10 its products lie 0.67 eV above that top, which can matter more to its rate. ", "r²SCAN+rVV10": -0.38, "rev-vdW-DF2": -0.27, "HSE06-D3(BJ)": -0.34, "ωB97M-V": -0.23}, {"member": "wurtzite CoO(0001) with 5.7 bridging OH per nm² (a model of cobalt's native oxide)", "note": "C₂H₅O* + H₂O → EtOH + OH*. In r²SCAN+rVV10 its products lie 0.53 eV above that top, which can matter more to its rate. The face has rearranged under the bound molecule, in that 3 of its Co–O bonds parted. The binding includes that, and no barrier to it was searched for. The layer is crowded, in that its weakest molecule gains up to 0.3 eV less than a lone one in r²SCAN+rVV10. Any one molecule's loss can relieve that, so a fast loss may only thin the layer. On the cobalt oxide, rev-vdW-DF2 and optB88-vdW nearly close the slab's gap (to 0.1 and 0.2 eV, against 0.9 in r²SCAN+rVV10 and 2.6 in HSE06-D3(BJ)), so their values there deserve less trust. For two layers' loss by heat they put the products 0.4 to 1.1 eV (18 to 36%) below r²SCAN+rVV10's, where HSE06-D3(BJ) put them 0.3 eV above.", "rev-vdW-DF2": -0.14, "optB88-vdW": -0.19, "HSE06-D3(BJ)": -0.16}]}, {"quantity": "the fastest reaction's barrier from the bound molecule, in eV", "methods_and_checks": ["Each member is the first loss from one small, full layer, of a molecule from its better-held half (or of the nearest pairs, for a disulfide). A molecule's going back as it came is left out of the losses by heat. Which sorts were searched depends on what lies near those molecules, such as a proton of the face's, so a difference between members may be their packings' doing. A lower path, or another reaction altogether, may exist. Plane-wave PAW DFT on slabs in the DFT code. Learned potentials proposed the structures, r²SCAN+rVV10 converged them, and any other method is a single point on those. Energies have no zero-point terms. The fastest of the searched reactions is taken for each member, by transition-state theory at 250 °C and 10 Pa, so its sort can change along the series. No rate can exceed the gas's collisions with a site. A star marks what is bound to the surface, and an amorphous face is one small patch, whose sites may not be typical. A product can fall back until its by-product leaves, or until a further step uses it up, which is assumed to take a second. An H atom that splits off an arriving molecule on a metal is assumed not to return. This method's transition states missed our check against measurements: r²SCAN+rVV10 put 18 of 19, mostly of small molecules on silicon and metals, lower against the gas than experiments do, and was off by 0.38 eV on average (76% of their mean size, or 3.7 decades in a rate at 250 °C), and rev-vdW-DF2 by 0.30 eV (59%). A second check judged r²SCAN+rVV10's mean errors by pass marks that we fixed beforehand. Its measurements are mostly of small molecules, and its desorptions mostly of weakly bound ones, near 200 K. The 55 free-energy barriers to desorption from metals were 22% off, mostly too high, which passes, but is no better than guessing one value for all (rev-vdW-DF2 was 30% off, mostly too low, and misses). Without Au and Ag r²SCAN+rVV10's error is 32%, which would miss. The 31 on bare oxides and graphite were 18% off, which passes (rev-vdW-DF2 was 29% off, and misses). The 20 prefactors of desorption were 1.5 decades off, mostly too high, which only just passes, but is no better than guessing one value for all. The 16 free-energy barriers to a first reaction on metals were 26% off, mostly too low, which misses (rev-vdW-DF2 was 26% off, mostly too low, and misses). The 14 free-energy barriers to a layer's decomposition on metals were 51% off, mostly too high, which misses, and is no better than guessing one value for all (rev-vdW-DF2 was 50% off, and misses). The worst was four times too high, in a perfect layer that left its fragments no free site, and 3 more layers gave no value. The 10 chances that a precursor reacts at a collision were 4.2 decades off, too high in 8, which misses, and is no better than guessing one value for all (rev-vdW-DF2 was 4.0 decades off, too high in 8, and misses). About half of those references are our estimates from the dose that saturates a face, whereas the calculation is for its best site. The 12 chances that H₂ or CH₄ reacts at a collision with a metal were 1.6 decades off, too high in 12, which passes (rev-vdW-DF2 was 1.0 decades off, too high in 10, and passes). The 43 full layers' densities were 27% off, which misses. On metals the outcome was right for 42 of 43 molecules that react on heating, and 18 of 27 that leave whole, which misses. Another 5 of its slowest cases hadn't ended. No rate was checked for a precursor of Mo, Ru or Hf, on a native oxide, or for any precursor on a layer. These are calculated steps on ideal slabs, and no forecast of whether or where a film grows, even where the methods agree. A rule that we built on such steps called 22 of 50 published cases of selective deposition rightly (44%), where always saying “no selectivity” gets 25."], "members": [{"member": "Cu₂O(100) with 5.6 bridging OH per nm² (a model of copper's native oxide)", "note": "C₂H₅O* + H₂O → EtOH + OH*.", "r²SCAN+rVV10": 0.74, "rev-vdW-DF2": 0.82, "optB88-vdW": 0.84, "HSE06-D3(BJ)": 0.81}, {"member": "a disordered RuO₂ layer on Ru(0001), with 3.8 OH per nm² (a model of ruthenium's native oxide)", "note": "C₂H₅O* + H₂O → EtOH + OH*. A stretch of its way has no located saddle, and a higher one may lie there.", "r²SCAN+rVV10": 0.94, "rev-vdW-DF2": 0.8, "optB88-vdW": 0.75}, {"member": "amorphous Al₂O₃ with 7.2 OH per nm²", "note": "C₂H₅O* + H₂O → EtOH + OH*. In r²SCAN+rVV10 its products lie 0.22 eV above that top, which can matter more to its rate. The layer is crowded, in that its weakest molecule gains 0.3 eV less than a lone one in r²SCAN+rVV10. Any one molecule's loss can relieve that, so a fast loss may only thin the layer.", "r²SCAN+rVV10": 0.81, "rev-vdW-DF2": 0.82, "optB88-vdW": 0.86, "HSE06-D3(BJ)": 0.84, "ωB97M-V": 0.91}, {"member": "amorphous HfO₂ with 6.7 OH per nm²", "note": "C₂H₅O* + H₂O → EtOH + OH*. In r²SCAN+rVV10 its products lie 0.55 eV above that top, which can matter more to its rate. ", "r²SCAN+rVV10": 0.74, "rev-vdW-DF2": 0.7, "optB88-vdW": 0.73, "HSE06-D3(BJ)": 0.75, "ωB97M-V": 0.82}, {"member": "amorphous MoO₃ with 4.1 OH per nm² (a model of molybdenum's native oxide)", "note": "C₂H₅O* + H₂O → EtOH + OH*. D3's coefficients for Mo switch near these structures, by a step of about 0.17 eV for each such atom, so HSE06-D3(BJ)'s values are less sure. The layer is crowded, in that its weakest molecule gains 0.3 eV less than a lone one in r²SCAN+rVV10. Any one molecule's loss can relieve that, so a fast loss may only thin the layer.", "r²SCAN+rVV10": 0.76, "rev-vdW-DF2": 0.68, "optB88-vdW": 0.71, "HSE06-D3(BJ)": 0.33}, {"member": "amorphous SiO₂ with 4.1 OH per nm²", "note": "C₂H₅O* + H₂O → EtOH + OH*. Another proposed path, which might be lower, came to nothing in DFT.", "r²SCAN+rVV10": 1.57, "rev-vdW-DF2": 1.51, "optB88-vdW": 1.55, "HSE06-D3(BJ)": 1.61, "ωB97M-V": 1.61}, {"member": "amorphous Ta₂O₅ with 4.7 OH per nm²", "note": "C₂H₅O* + H₂O → EtOH + OH*. In r²SCAN+rVV10 its products lie 0.36 eV above that top, which can matter more to its rate. The layer is crowded, in that its weakest molecule gains 0.4 eV less than a lone one in r²SCAN+rVV10. Any one molecule's loss can relieve that, so a fast loss may only thin the layer. ", "r²SCAN+rVV10": 0.67, "rev-vdW-DF2": 0.64, "optB88-vdW": 0.66, "HSE06-D3(BJ)": 0.66, "ωB97M-V": 0.73}, {"member": "amorphous TiO₂ with 4.1 OH per nm²", "note": "C₂H₅O* + H₂O → EtOH + OH*. In r²SCAN+rVV10 its products lie 0.41 eV above that top, which can matter more to its rate. The layer is crowded, in that its weakest molecule gains 0.5 eV less than a lone one in r²SCAN+rVV10. Any one molecule's loss can relieve that, so a fast loss may only thin the layer. ", "r²SCAN+rVV10": 0.8, "rev-vdW-DF2": 0.78, "HSE06-D3(BJ)": 0.81, "ωB97M-V": 0.88}, {"member": "amorphous WO₃ with 4.1 OH per nm² (a model of tungsten's native oxide)", "note": "C₂H₅O* + H₂O → EtOH + OH*. Another proposed path, which might be lower, came to nothing in DFT. D3's coefficients for W switch near these structures, by a step of about 0.13 eV for each such atom, so HSE06-D3(BJ)'s values are less sure. The layer is crowded, in that its weakest molecule gains 0.4 eV less than a lone one in r²SCAN+rVV10. Any one molecule's loss can relieve that, so a fast loss may only thin the layer.", "r²SCAN+rVV10": 1.5, "rev-vdW-DF2": 1.43, "optB88-vdW": 1.47, "HSE06-D3(BJ)": 1.76, "ωB97M-V": 1.58}, {"member": "bare C54-TiSi₂(001)", "note": "C₂H₅O* + H₂O → EtOH + OH*. Bonds changed as its surface was relaxed, so that may differ from its description. Its saddle is very loose, or another motion's. Bonds other than its own changed too, and the energies include that. In r²SCAN+rVV10 its products lie 0.77 eV above that top, which can matter more to its rate. The layer is crowded, in that its weakest molecule gains 1.0 eV less than a lone one in r²SCAN+rVV10. Any one molecule's loss can relieve that, so a fast loss may only thin the layer.", "r²SCAN+rVV10": 0.17, "rev-vdW-DF2": 0.17, "optB88-vdW": 0.19}, {"member": "bare Co(0001)", "note": "C₂H₅O* + H₂O → EtOH + OH*. In r²SCAN+rVV10 its products lie 0.23 eV above that top, which can matter more to its rate. Its cell is the wider one. The face has rearranged under the bound molecule, in that 1 of its Co–O bonds parted. The binding includes that, and no barrier to it was searched for. The layer is crowded, in that its weakest molecule gains 0.6 eV less than a lone one in r²SCAN+rVV10. Any one molecule's loss can relieve that, so a fast loss may only thin the layer. ", "r²SCAN+rVV10": 0.22, "rev-vdW-DF2": 0.18, "optB88-vdW": 0.17}, {"member": "bare Cu(111)", "note": "C₂H₅O* + H₂O → EtOH + OH*. In r²SCAN+rVV10 its products lie 0.64 eV above that top, which can matter more to its rate. Its cell is the wider one. The face has rearranged under the bound molecule, in that 2 of its Cu–O bonds parted. The binding includes that, and no barrier to it was searched for.", "r²SCAN+rVV10": 0.37, "rev-vdW-DF2": 0.32, "optB88-vdW": 0.31}, {"member": "bare Mo(110)", "note": "C₂H₅O* + H₂O → EtOH + OH*. In r²SCAN+rVV10 its products lie 0.83 eV above that top, which can matter more to its rate. Its cell is the wider one. The face has rearranged under the bound molecule, in that 1 of its Mo–O bonds parted. The binding includes that, and no barrier to it was searched for. The layer is crowded, in that its weakest molecule gains 1.0 eV less than a lone one in r²SCAN+rVV10. Any one molecule's loss can relieve that, so a fast loss may only thin the layer. ", "r²SCAN+rVV10": 0.04, "rev-vdW-DF2": 0.01, "optB88-vdW": 0.02}, {"member": "bare Pt(111)", "note": "C₂H₅O* + H₂O → EtOH + OH*. Another proposed path, which might be lower, came to nothing in DFT. Its cell is the wider one. The layer is crowded, in that its weakest molecule gains up to 0.3 eV less than a lone one in r²SCAN+rVV10. Any one molecule's loss can relieve that, so a fast loss may only thin the layer.", "r²SCAN+rVV10": 1.43, "rev-vdW-DF2": 1.5, "optB88-vdW": 1.61}, {"member": "bare Ru(0001)", "note": "C₂H₅O* + H₂O → EtOH + OH*. In r²SCAN+rVV10 its products lie 0.91 eV above that top, which can matter more to its rate. Its cell is the wider one. The face has rearranged under the bound molecule, in that 2 of its Ru–O bonds parted. The binding includes that, and no barrier to it was searched for. The layer is crowded, in that its weakest molecule gains 0.6 eV less than a lone one in r²SCAN+rVV10. Any one molecule's loss can relieve that, so a fast loss may only thin the layer. ", "r²SCAN+rVV10": 0.07, "rev-vdW-DF2": 0.15, "optB88-vdW": 0.14}, {"member": "bare TiN(100)", "note": "C₂H₅O* + H₂O → EtOH + OH*. In r²SCAN+rVV10 its products lie 1.39 eV above that top, which can matter more to its rate. Its cell is the wider one. ", "r²SCAN+rVV10": 0.19, "rev-vdW-DF2": 0.18, "optB88-vdW": 0.2}, {"member": "bare W(110)", "note": "C₂H₅O* + H₂O → EtOH + OH*. Its cell is the wider one. The face has rearranged under the bound molecule, in that 1 of its W–O bonds parted. The binding includes that, and no barrier to it was searched for. The layer is crowded, in that its weakest molecule gains 1.1 eV less than a lone one in r²SCAN+rVV10. Any one molecule's loss can relieve that, so a fast loss may only thin the layer. ", "r²SCAN+rVV10": 0.0, "rev-vdW-DF2": 0.0, "optB88-vdW": 0.01}, {"member": "bare cubic TaN(100), distorted", "note": "C₂H₅O* + H₂O → EtOH + OH*. Its top is no saddle, but a structure on the way that stands in for one, so it's rough. An estimate of a top's vibrations is raised by 0.13 eV at 500 K, which is the median excess of the calculated ones in like losses. In r²SCAN+rVV10 its products lie 0.48 eV above that top, which can matter more to its rate. The layer is crowded, in that its weakest molecule gains 0.7 eV less than a lone one in r²SCAN+rVV10. Any one molecule's loss can relieve that, so a fast loss may only thin the layer. Our TaN(100) has only three planes, which may be too few. ", "r²SCAN+rVV10": 0.38, "rev-vdW-DF2": 0.4, "optB88-vdW": 0.41}, {"member": "hydroxylated monoclinic ZrO₂(-111), with 4.5 bridging OH per nm²", "note": "C₂H₅O* + H₂O → EtOH + OH*. Another proposed path, which might be lower, came to nothing in DFT. Bonds other than its own changed too, and the energies include that. In r²SCAN+rVV10 its products lie 0.67 eV above that top, which can matter more to its rate. ", "r²SCAN+rVV10": 0.9, "optB88-vdW": 0.86, "HSE06-D3(BJ)": 0.84, "ωB97M-V": 1.0}, {"member": "wurtzite CoO(0001) with 5.7 bridging OH per nm² (a model of cobalt's native oxide)", "note": "C₂H₅O* + H₂O → EtOH + OH*. In r²SCAN+rVV10 its products lie 0.53 eV above that top, which can matter more to its rate. The face has rearranged under the bound molecule, in that 3 of its Co–O bonds parted. The binding includes that, and no barrier to it was searched for. The layer is crowded, in that its weakest molecule gains up to 0.3 eV less than a lone one in r²SCAN+rVV10. Any one molecule's loss can relieve that, so a fast loss may only thin the layer. On the cobalt oxide, rev-vdW-DF2 and optB88-vdW nearly close the slab's gap (to 0.1 and 0.2 eV, against 0.9 in r²SCAN+rVV10 and 2.6 in HSE06-D3(BJ)), so their values there deserve less trust. For two layers' loss by heat they put the products 0.4 to 1.1 eV (18 to 36%) below r²SCAN+rVV10's, where HSE06-D3(BJ) put them 0.3 eV above.", "rev-vdW-DF2": 0.61, "optB88-vdW": 0.6, "HSE06-D3(BJ)": 0.62}]}, {"quantity": "the fastest reaction's effective free-energy barrier G at 250 °C and 10 Pa, in eV, such that its rate for a site is (kT/h) exp(−G/kT)", "methods_and_checks": ["Each member is the first loss from one small, full layer, of a molecule from its better-held half (or of the nearest pairs, for a disulfide). A molecule's going back as it came is left out of the losses by heat. Which sorts were searched depends on what lies near those molecules, such as a proton of the face's, so a difference between members may be their packings' doing. A lower path, or another reaction altogether, may exist. Plane-wave PAW DFT on slabs in the DFT code. Learned potentials proposed the structures, r²SCAN+rVV10 converged them, and any other method is a single point on those. Energies have no zero-point terms. The fastest of the searched reactions is taken for each member, by transition-state theory at 250 °C and 10 Pa, so its sort can change along the series. No rate can exceed the gas's collisions with a site. A star marks what is bound to the surface, and an amorphous face is one small patch, whose sites may not be typical. A product can fall back until its by-product leaves, or until a further step uses it up, which is assumed to take a second. An H atom that splits off an arriving molecule on a metal is assumed not to return. This method's transition states missed our check against measurements: r²SCAN+rVV10 put 18 of 19, mostly of small molecules on silicon and metals, lower against the gas than experiments do, and was off by 0.38 eV on average (76% of their mean size, or 3.7 decades in a rate at 250 °C), and rev-vdW-DF2 by 0.30 eV (59%). A second check judged r²SCAN+rVV10's mean errors by pass marks that we fixed beforehand. Its measurements are mostly of small molecules, and its desorptions mostly of weakly bound ones, near 200 K. The 55 free-energy barriers to desorption from metals were 22% off, mostly too high, which passes, but is no better than guessing one value for all (rev-vdW-DF2 was 30% off, mostly too low, and misses). Without Au and Ag r²SCAN+rVV10's error is 32%, which would miss. The 31 on bare oxides and graphite were 18% off, which passes (rev-vdW-DF2 was 29% off, and misses). The 20 prefactors of desorption were 1.5 decades off, mostly too high, which only just passes, but is no better than guessing one value for all. The 16 free-energy barriers to a first reaction on metals were 26% off, mostly too low, which misses (rev-vdW-DF2 was 26% off, mostly too low, and misses). The 14 free-energy barriers to a layer's decomposition on metals were 51% off, mostly too high, which misses, and is no better than guessing one value for all (rev-vdW-DF2 was 50% off, and misses). The worst was four times too high, in a perfect layer that left its fragments no free site, and 3 more layers gave no value. The 10 chances that a precursor reacts at a collision were 4.2 decades off, too high in 8, which misses, and is no better than guessing one value for all (rev-vdW-DF2 was 4.0 decades off, too high in 8, and misses). About half of those references are our estimates from the dose that saturates a face, whereas the calculation is for its best site. The 12 chances that H₂ or CH₄ reacts at a collision with a metal were 1.6 decades off, too high in 12, which passes (rev-vdW-DF2 was 1.0 decades off, too high in 10, and passes). The 43 full layers' densities were 27% off, which misses. On metals the outcome was right for 42 of 43 molecules that react on heating, and 18 of 27 that leave whole, which misses. Another 5 of its slowest cases hadn't ended. No rate was checked for a precursor of Mo, Ru or Hf, on a native oxide, or for any precursor on a layer. These are calculated steps on ideal slabs, and no forecast of whether or where a film grows, even where the methods agree. A rule that we built on such steps called 22 of 50 published cases of selective deposition rightly (44%), where always saying “no selectivity” gets 25."], "members": [{"member": "Cu₂O(100) with 5.6 bridging OH per nm² (a model of copper's native oxide)", "note": "C₂H₅O* + H₂O → EtOH + OH*. In r²SCAN+rVV10 that rate is 10^-4.5 s⁻¹.", "r²SCAN+rVV10": 1.82, "rev-vdW-DF2": 2.01, "optB88-vdW": 1.98, "HSE06-D3(BJ)": 1.98}, {"member": "a disordered RuO₂ layer on Ru(0001), with 3.8 OH per nm² (a model of ruthenium's native oxide)", "note": "C₂H₅O* + H₂O → EtOH + OH*. A stretch of its way has no located saddle, and a higher one may lie there. In r²SCAN+rVV10 that rate is 10^-0.8 s⁻¹.", "r²SCAN+rVV10": 1.43, "rev-vdW-DF2": 1.49, "optB88-vdW": 1.4}, {"member": "amorphous Al₂O₃ with 7.2 OH per nm²", "note": "C₂H₅O* + H₂O → EtOH + OH*. In r²SCAN+rVV10 its products lie 0.22 eV above that top, which can matter more to its rate. In r²SCAN+rVV10 that rate is 10^1.2 s⁻¹. The layer is crowded, in that its weakest molecule gains 0.3 eV less than a lone one in r²SCAN+rVV10. Any one molecule's loss can relieve that, so a fast loss may only thin the layer.", "r²SCAN+rVV10": 1.23, "rev-vdW-DF2": 1.34, "optB88-vdW": 1.31, "HSE06-D3(BJ)": 1.39, "ωB97M-V": 1.35}, {"member": "amorphous HfO₂ with 6.7 OH per nm²", "note": "C₂H₅O* + H₂O → EtOH + OH*. In r²SCAN+rVV10 its products lie 0.55 eV above that top, which can matter more to its rate. In r²SCAN+rVV10 that rate is 10^4.2 s⁻¹. ", "r²SCAN+rVV10": 0.92, "rev-vdW-DF2": 0.99, "optB88-vdW": 0.99, "HSE06-D3(BJ)": 1.02, "ωB97M-V": 0.96}, {"member": "amorphous MoO₃ with 4.1 OH per nm² (a model of molybdenum's native oxide)", "note": "C₂H₅O* + H₂O → EtOH + OH*. In r²SCAN+rVV10 that rate is 10^-2.0 s⁻¹. D3's coefficients for Mo switch near these structures, by a step of about 0.17 eV for each such atom, so HSE06-D3(BJ)'s values are less sure. The layer is crowded, in that its weakest molecule gains 0.3 eV less than a lone one in r²SCAN+rVV10. Any one molecule's loss can relieve that, so a fast loss may only thin the layer.", "r²SCAN+rVV10": 1.56, "rev-vdW-DF2": 1.63, "optB88-vdW": 1.59, "HSE06-D3(BJ)": 1.57, "ωB97M-V": 1.73}, {"member": "amorphous SiO₂ with 4.1 OH per nm²", "note": "C₂H₅O* + H₂O → EtOH + OH*. Another proposed path, which might be lower, came to nothing in DFT. In r²SCAN+rVV10 that rate is 10^-8.3 s⁻¹.", "r²SCAN+rVV10": 2.22, "rev-vdW-DF2": 2.23, "optB88-vdW": 2.21, "HSE06-D3(BJ)": 2.34, "ωB97M-V": 2.33}, {"member": "amorphous Ta₂O₅ with 4.7 OH per nm²", "note": "C₂H₅O* + H₂O → EtOH + OH*. In r²SCAN+rVV10 its products lie 0.36 eV above that top, which can matter more to its rate. In r²SCAN+rVV10 that rate is 10^1.2 s⁻¹. The layer is crowded, in that its weakest molecule gains 0.4 eV less than a lone one in r²SCAN+rVV10. Any one molecule's loss can relieve that, so a fast loss may only thin the layer. ", "r²SCAN+rVV10": 1.23, "rev-vdW-DF2": 1.3, "optB88-vdW": 1.26, "HSE06-D3(BJ)": 1.38, "ωB97M-V": 1.33}, {"member": "amorphous TiO₂ with 4.1 OH per nm²", "note": "C₂H₅O* + H₂O → EtOH + OH*. In r²SCAN+rVV10 its products lie 0.41 eV above that top, which can matter more to its rate. In r²SCAN+rVV10 that rate is 10^1.4 s⁻¹. The layer is crowded, in that its weakest molecule gains 0.5 eV less than a lone one in r²SCAN+rVV10. Any one molecule's loss can relieve that, so a fast loss may only thin the layer. ", "r²SCAN+rVV10": 1.21, "rev-vdW-DF2": 1.35, "optB88-vdW": 1.34, "HSE06-D3(BJ)": 1.32, "ωB97M-V": 1.33}, {"member": "amorphous WO₃ with 4.1 OH per nm² (a model of tungsten's native oxide)", "note": "C₂H₅O* + H₂O → EtOH + OH*. Another proposed path, which might be lower, came to nothing in DFT. In r²SCAN+rVV10 that rate is 10^-5.2 s⁻¹. D3's coefficients for W switch near these structures, by a step of about 0.13 eV for each such atom, so HSE06-D3(BJ)'s values are less sure. The layer is crowded, in that its weakest molecule gains 0.4 eV less than a lone one in r²SCAN+rVV10. Any one molecule's loss can relieve that, so a fast loss may only thin the layer.", "r²SCAN+rVV10": 1.89, "rev-vdW-DF2": 1.94, "optB88-vdW": 1.92, "HSE06-D3(BJ)": 2.28, "ωB97M-V": 2.07}, {"member": "bare C54-TiSi₂(001)", "note": "C₂H₅O* + H₂O → EtOH + OH*. Bonds changed as its surface was relaxed, so that may differ from its description. Its saddle is very loose, or another motion's. Bonds other than its own changed too, and the energies include that. In r²SCAN+rVV10 its products lie 0.77 eV above that top, which can matter more to its rate. In r²SCAN+rVV10 that rate is 10^0.6 s⁻¹. The layer is crowded, in that its weakest molecule gains 1.0 eV less than a lone one in r²SCAN+rVV10. Any one molecule's loss can relieve that, so a fast loss may only thin the layer.", "r²SCAN+rVV10": 1.3, "rev-vdW-DF2": 1.33, "optB88-vdW": 1.48}, {"member": "bare Co(0001)", "note": "C₂H₅O* + H₂O → EtOH + OH*. In r²SCAN+rVV10 its products lie 0.23 eV above that top, which can matter more to its rate. In r²SCAN+rVV10 that rate is 10^-1.8 s⁻¹. Its cell is the wider one. The face has rearranged under the bound molecule, in that 1 of its Co–O bonds parted. The binding includes that, and no barrier to it was searched for. The layer is crowded, in that its weakest molecule gains 0.6 eV less than a lone one in r²SCAN+rVV10. Any one molecule's loss can relieve that, so a fast loss may only thin the layer. ", "r²SCAN+rVV10": 1.54, "rev-vdW-DF2": 1.58, "optB88-vdW": 1.54}, {"member": "bare Cu(111)", "note": "C₂H₅O* + H₂O → EtOH + OH*. In r²SCAN+rVV10 its products lie 0.64 eV above that top, which can matter more to its rate. In r²SCAN+rVV10 that rate is 10^1.4 s⁻¹. Its cell is the wider one. The face has rearranged under the bound molecule, in that 2 of its Cu–O bonds parted. The binding includes that, and no barrier to it was searched for.", "r²SCAN+rVV10": 1.21, "rev-vdW-DF2": 1.15, "optB88-vdW": 1.2}, {"member": "bare Mo(110)", "note": "C₂H₅O* + H₂O → EtOH + OH*. In r²SCAN+rVV10 its products lie 0.83 eV above that top, which can matter more to its rate. In r²SCAN+rVV10 that rate is 10^3.0 s⁻¹. Its cell is the wider one. The face has rearranged under the bound molecule, in that 1 of its Mo–O bonds parted. The binding includes that, and no barrier to it was searched for. The layer is crowded, in that its weakest molecule gains 1.0 eV less than a lone one in r²SCAN+rVV10. Any one molecule's loss can relieve that, so a fast loss may only thin the layer. ", "rev-vdW-DF2": 0.99}, {"member": "bare Pt(111)", "note": "C₂H₅O* + H₂O → EtOH + OH*. Another proposed path, which might be lower, came to nothing in DFT. In r²SCAN+rVV10 that rate is 10^-5.9 s⁻¹. Its cell is the wider one. The layer is crowded, in that its weakest molecule gains up to 0.3 eV less than a lone one in r²SCAN+rVV10. Any one molecule's loss can relieve that, so a fast loss may only thin the layer.", "r²SCAN+rVV10": 1.97, "rev-vdW-DF2": 2.12, "optB88-vdW": 2.18}, {"member": "bare Ru(0001)", "note": "C₂H₅O* + H₂O → EtOH + OH*. In r²SCAN+rVV10 its products lie 0.91 eV above that top, which can matter more to its rate. In r²SCAN+rVV10 that rate is 10^1.8 s⁻¹. Its cell is the wider one. The face has rearranged under the bound molecule, in that 2 of its Ru–O bonds parted. The binding includes that, and no barrier to it was searched for. The layer is crowded, in that its weakest molecule gains 0.6 eV less than a lone one in r²SCAN+rVV10. Any one molecule's loss can relieve that, so a fast loss may only thin the layer. ", "r²SCAN+rVV10": 1.17, "rev-vdW-DF2": 1.11, "optB88-vdW": 1.15}, {"member": "bare TiN(100)", "note": "C₂H₅O* + H₂O → EtOH + OH*. In r²SCAN+rVV10 its products lie 1.39 eV above that top, which can matter more to its rate. In r²SCAN+rVV10 that rate is 10^1.1 s⁻¹. Its cell is the wider one. ", "r²SCAN+rVV10": 1.24, "rev-vdW-DF2": 1.19, "optB88-vdW": 1.32}, {"member": "bare W(110)", "note": "C₂H₅O* + H₂O → EtOH + OH*. In r²SCAN+rVV10 that rate is 10^4.6 s⁻¹. Its cell is the wider one. The face has rearranged under the bound molecule, in that 1 of its W–O bonds parted. The binding includes that, and no barrier to it was searched for. The layer is crowded, in that its weakest molecule gains 1.1 eV less than a lone one in r²SCAN+rVV10. Any one molecule's loss can relieve that, so a fast loss may only thin the layer. ", "r²SCAN+rVV10": 0.87, "rev-vdW-DF2": 0.98, "optB88-vdW": 0.97}, {"member": "bare cubic TaN(100), distorted", "note": "C₂H₅O* + H₂O → EtOH + OH*. Its top is no saddle, but a structure on the way that stands in for one, so it's rough. An estimate of a top's vibrations is raised by 0.13 eV at 500 K, which is the median excess of the calculated ones in like losses. In r²SCAN+rVV10 its products lie 0.48 eV above that top, which can matter more to its rate. In r²SCAN+rVV10 that rate is 10^4.7 s⁻¹. The layer is crowded, in that its weakest molecule gains 0.7 eV less than a lone one in r²SCAN+rVV10. Any one molecule's loss can relieve that, so a fast loss may only thin the layer. Our TaN(100) has only three planes, which may be too few. ", "r²SCAN+rVV10": 0.86, "rev-vdW-DF2": 0.87, "optB88-vdW": 0.87}, {"member": "hydroxylated monoclinic ZrO₂(-111), with 4.5 bridging OH per nm²", "note": "C₂H₅O* + H₂O → EtOH + OH*. Another proposed path, which might be lower, came to nothing in DFT. Bonds other than its own changed too, and the energies include that. In r²SCAN+rVV10 its products lie 0.67 eV above that top, which can matter more to its rate. In r²SCAN+rVV10 that rate is 10^2.9 s⁻¹. ", "r²SCAN+rVV10": 1.06, "rev-vdW-DF2": 1.06, "optB88-vdW": 1.12, "HSE06-D3(BJ)": 1.1, "ωB97M-V": 1.13}, {"member": "wurtzite CoO(0001) with 5.7 bridging OH per nm² (a model of cobalt's native oxide)", "note": "C₂H₅O* + H₂O → EtOH + OH*. In r²SCAN+rVV10 its products lie 0.53 eV above that top, which can matter more to its rate. In r²SCAN+rVV10 that rate is 10^2.7 s⁻¹. The face has rearranged under the bound molecule, in that 3 of its Co–O bonds parted. The binding includes that, and no barrier to it was searched for. The layer is crowded, in that its weakest molecule gains up to 0.3 eV less than a lone one in r²SCAN+rVV10. Any one molecule's loss can relieve that, so a fast loss may only thin the layer. On the cobalt oxide, rev-vdW-DF2 and optB88-vdW nearly close the slab's gap (to 0.1 and 0.2 eV, against 0.9 in r²SCAN+rVV10 and 2.6 in HSE06-D3(BJ)), so their values there deserve less trust. For two layers' loss by heat they put the products 0.4 to 1.1 eV (18 to 36%) below r²SCAN+rVV10's, where HSE06-D3(BJ) put them 0.3 eV above.", "rev-vdW-DF2": 1.2, "optB88-vdW": 1.16, "HSE06-D3(BJ)": 1.18}]}]}